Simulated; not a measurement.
{"formula": "CoIr3", "space_group": "R-3m", "property": "plasma frequency and Fermi velocity", "method": {"name": "r²SCAN", "program": "The DFT code and BoltzTraP2 26.3.1", "known_error": "In our tests on 28 metals, its plasma frequencies missed the measured ones by 13% in the median and were mostly too high, most of all in the magnets Fe and FeSn, at 1.7 and 2.6 times the measured."}, "notes": ["BoltzTraP2 interpolated the bands from 1064 irreducible k-points. The sums over the Fermi surface are at 300 K, without spin–orbit coupling. The plasma frequency is Drude's, unscreened. All electrons are taken to have one mean free path λ, which isn't calculated. Correlations that make electrons heavier are left out.", "These are the figures of the magnetic order that is given, and can change much with that order.", "The remaining notes are on the crystal's structure and ground state.", "r²SCAN puts the magnetic metals Cr, Fe and Co too low in energy beside many of their compounds, so one that has been made can seem unstable, most of all where that element is among its competing phases.", "r²SCAN can give a metal moments that are too large, or that the real one lacks, and can choose the wrong order."], "caution": "The crystal's structure or ground state is in some doubt; see the notes after the results.", "structure": {"cell": {"a": 2.689, "c": 25.881}, "sites": [["Co", "3a", 0, 0, 0], ["Ir", "3b", 0, 0, 0.5], ["Ir", "6c", 0, 0, 0.2534]], "relaxed_in": "r²SCAN", "starting_structure": "a calculated one from the Alexandria database"}, "values": {"plasma_frequency_eV": 7.83, "rms_fermi_velocity_1e5_m_per_s": 5.96, "resistivity_times_mean_free_path_1e-16_ohm_m2": 5.23, "lowest_plasma_frequency_eV": 6.21, "highest_plasma_frequency_eV": 8.52, "resistivity_times_mean_free_path_along_best_axis_1e-16_ohm_m2": 4.52, "resistivity_times_mean_free_path_along_worst_axis_1e-16_ohm_m2": 7.65, "spin_polarisation_of_current_percent": 2}, "ground_state": {"method": "r²SCAN", "program": "dft", "energy_above_hull_meV_per_atom": 31, "magnetic_order": "ferromagnetic", "kind_of_order_is_decided_in_this_method": false}, "notes_on_the_results": {"notes": ["The plasma frequency is 8.52 eV in the ab plane and 6.21 along c, with a root mean square of 7.83.", "The resistivity times λ is 4.52 × 10⁻¹⁶ Ω m² in the ab plane and 7.65 along c, with a harmonic mean of 5.23.", "The mean plasma frequency is 5.59 eV for the majority spin and 5.48 eV for the minority spin, which add in squares. In these sums the two spins have 0.35 and 0.54 states per eV and atom, with root-mean-square velocities of 6.80 and 5.35 × 10⁵ m/s. With one relaxation time, the current's spin polarisation is 2%, in favour of the majority spin.", "The remaining notes are on the crystal's structure and ground state.", "Another structure of this formula, one built by analogy with a form of NiIr₃, in space group I4/mmm, lies 29 meV per atom below the crystal.", "The magnetic order is undecided, since the lowest states are too close to rank with confidence."]}, "run_times": {"this_property": ["r²SCAN single point with band energies, 6 runs (4 atoms, 5,400 k-points, spin-polarised): from 13 s (bands at 532 k-points) to 31 s (bands at 320 k-points) on 16 vCPUs, summing to 2.3 min.", "BoltzTraP2, band interpolation and Boltzmann transport, 3 runs (4 atoms): from 22 s (18 bands, 160 irreducible k-points) to 28 s (18 bands, 1,064 irreducible k-points) on 4 vCPUs (AMD EPYC), summing to 74 s.", "Together these used 42 vCPU-minutes."]}}